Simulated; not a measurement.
{"step": "C2H4* → 2 CH2*", "face": "Mo(111)", "about": "Part of a network of reactions for the thermal atomic layer deposition of Mo on itself. The slab was cut from the crystal at rev-vdW-DF2's lattice (a = 3.149 Å), and is 9.7 Å thick, with its lowest 50% of atoms held. In rev-vdW-DF2 its surface energy is 8% above that of the lowest face that was tried, (110). In rev-vdW-DF2's tests of this slab with Cl, CO and an adatom, a finer k-mesh than the energies' moved an energy of adsorption by up to 0.03 eV (1.5%), a wider cell (where the site was the same) by 0.010 eV (0.6%), and more held layers by 0.06 eV (3.7%), where the percentages are of those energies' mean size.", "method": "Plane-wave PAW DFT in our DFT code. rev-vdW-DF2 made the structures and vibrations, from starts that learned potentials proposed, and r²SCAN+rVV10, optB88-vdW and RPBE are single points on those structures. optB88-vdW is close kin to rev-vdW-DF2, so their agreement shows little, and RPBE has no dispersion, so it binds large fragments too weakly. A star marks what is adsorbed. Each fragment is alone in its cell on a clean face, where a film that grows is crowded and rough. Energies are electronic, with no zero-point energy unless they say so. The slab is Mo84, with its lowest 42 atoms held, in a cell of 1.20 nm² by 25 Å, with a dipole correction. Its k-mesh is 2×2 shifted for structures and 3×3 shifted for energies, which are extrapolated from a Gaussian smearing of 0.2 eV. Each energy had a search for lower electronic states. rev-vdW-DF2's also tested for a magnet, and the other methods have spin only where it found one. Wavenumbers are with the slab held still, so by the reduced mass the stretch of a bond to one of its atoms is too low, by up to about half where that atom is much the lighter. Reactants and products are each at their lowest found, and apart, from runs that aren't among those timed here. Free molecules and solids were relaxed in rev-vdW-DF2 too, in cells and meshes of their own, and each method has one cutoff for them and the slab. Atoms count as bonded within 1.22 times the sum of their covalent radii plus 0.1 Å, and hollows of different stacking aren't told apart.", "search": "The learned potential PET-MAD began 18 scans and 40 guesses with the bonds half made, and refined the lowest, which it also tried at 24 other places. Another learned potential climbed from 32 copies of the lowest tops. DFT tried 1 of the lowest paths, and a lower one may exist. Moves between sites and conformers are taken to be faster than the step. One calculator jumped between all these structures, which is the likely cause of any warning on its trajectory's energy.", "known_errors": ["Against 15 barriers of small molecules on Ru, Rh, Ir and NiAl, derived from measurements (three are those of functionals that match molecular beams, one of them RPBE), the mean absolute error was 0.41 eV (46% of the mean size) in rev-vdW-DF2, 0.50 (55%) in r²SCAN+rVV10, 0.35 (39%) in optB88-vdW and 0.16 (18%) in RPBE. On average rev-vdW-DF2 put the 7 from the gas 0.56 eV (77%) too low, the 5 splittings on the surface 0.29 eV (31%) too low and the 3 recombinations 0.28 eV (22%) too high. In rev-vdW-DF2, 29 differences between them of over 0.2 eV (0.87 on average) were 58% off, and 86% had the right sign. So rev-vdW-DF2 missed our pass mark (0.2 eV and 25%, with differences under 50% off and 85% right in sign). RPBE met it. Trends between faces are barely tested. No measured case had a halogen, a precursor or a large ligand, or was on Mo or a silicide.", "A random 162 steps were searched again on PET-MAD alone, about three times as hard and from another seed. In rev-vdW-DF2 its top was over 0.1 eV lower (about 14% of a typical barrier) in 24, and that much higher in 11. Only 10 of the lower ones were converged saddles that lead to the products, and those were at most 0.5 eV lower.", "As a test of the program alone, VASP made r²SCAN+rVV10 single points on the same structures for 1099 steps of smaller fragments without spin. Its barriers differed from our DFT code's by a mean 0.004 eV (0.6% of their mean size), and by at most 0.03."], "outcome": "The top is a saddle that was converged on DFT's forces, with a negative curvature along its mode. DFT relaxations from its two sides gave the structures before and after it. Those could stop at 0.05 eV/Å, so either may be a shelf and no true minimum.", "top_above_the_reactants_eV": {"rev-vdW-DF2": 0.97, "r²SCAN+rVV10": 0.99, "optB88-vdW": 1.0, "RPBE": 1.07, "range": "0.10 eV, 10% of their mean size (0.03 eV without RPBE)"}, "top_above_the_free_molecule_eV": {"rev-vdW-DF2": -0.59, "r²SCAN+rVV10": -0.8, "optB88-vdW": -0.48, "RPBE": 0.27, "range": "1.07 eV, 200% of their mean size (0.32 eV without RPBE)", "signs": "differ, but only by RPBE's"}, "reaction_energy_eV": {"rev-vdW-DF2": 0.2, "r²SCAN+rVV10": 0.21, "optB88-vdW": 0.19, "RPBE": 0.18, "range": "0.03 eV, 15% of their mean size (0.02 eV without RPBE)", "signs": "agree"}, "rates": {"about": "By transition-state theory, at kT/h over the highest in free energy of the top and the two sides, with no tunnelling, diffusion or count of equivalent paths. Where two fragments meet, a constant is per site, and is to be multiplied by both coverages. The adsorbate's atoms vibrate harmonically on a rigid slab, with imaginary modes and those under 50 cm⁻¹ raised to that, which understates the entropy of what is loosely bound.", "°C": [200, 300, 400], "forward": {"rev-vdW-DF2_zero_point_change_to_the_top_eV": -0.12, "rev-vdW-DF2_prefactor_over_the_top_at_300_°C_per_s": "6.4e+12", "log10_rate_constant_per_s": {"rev-vdW-DF2": [3.7, 5.4, 6.5], "r²SCAN+rVV10": [3.5, 5.2, 6.4], "optB88-vdW": [3.4, 5.1, 6.3], "RPBE": [2.7, 4.5, 5.8], "range": [1.0, 0.9, 0.7], "range_without_RPBE": [0.3, 0.3, 0.2]}}, "backward": {"rev-vdW-DF2_zero_point_change_to_the_top_eV": 0.02, "rev-vdW-DF2_prefactor_over_the_top_at_300_°C_per_s": "2.7e+12", "log10_rate_constant_per_s": {"rev-vdW-DF2": [4.1, 5.5, 6.5], "r²SCAN+rVV10": [3.9, 5.3, 6.4], "optB88-vdW": [3.6, 5.2, 6.2], "RPBE": [2.8, 4.4, 5.6], "range": [1.3, 1.1, 0.9], "range_without_RPBE": [0.5, 0.3, 0.3]}}, "from_the_gas": {"about": "Of an ideal gas that is trapped at every collision, and then either leaves or takes this step, on 15 sites a nm².", "collisions_per_site_and_s_at_10_Pa": [15000.0, 14000.0, 13000.0], "log10_chance_per_collision": {"rev-vdW-DF2": [0.0, 0.0, 0.0], "r²SCAN+rVV10": [0.0, 0.0, 0.0], "optB88-vdW": [0.0, 0.0, -0.1], "RPBE": [-5.5, -5.1, -4.8], "range": [5.5, 5.1, 4.8], "range_without_RPBE": [0.0, 0.0, 0.1]}}}, "in_rev-vdW-DF2": {"apart": {"C2H4*": "C to 2 Mo (×2)", "CH2*": "C to 3 Mo"}, "along_the_path": {"before": {"eV_against_the_top_on_the_structures_mesh": -0.55, "parting_C1–C4_Å": 1.53, "bonded": "C to 2 Mo (×2)"}, "top": {"eV_against_the_top_on_the_structures_mesh": 0.0, "parting_C1–C4_Å": 2.16, "bonded": "C to 3 Mo (×2); H to 1 Mo (×2)"}, "after": {"eV_against_the_top_on_the_structures_mesh": -0.64, "parting_C1–C4_Å": 3.12, "bonded": "C to 3 Mo (×2)"}}, "at_the_top": {"bonds_to_the_slab_Å": {"C1–Mo(s)": [2.25, 2.27, 2.59], "H3–Mo(s)": [2.13], "C4–Mo(s)": [2.25, 2.27, 2.59], "H6–Mo(s)": [2.13]}, "own_bonds_Å": {"C1–H2": 1.11, "C1–H3": 1.13, "C4–H5": 1.11, "C4–H6": 1.13}, "bader_charge_e": -1.15, "bader_charges_e": {"C1": -0.56, "H2": 0.02, "H3": -0.04, "C4": -0.56, "H5": 0.02, "H6": -0.04}, "work_function_eV": {"clean": 4.27, "with_it": 4.04}, "d_band_centre_of_the_bonded_atoms_when_clean_eV": -0.14, "largest_move_of_a_slab_atom_Å": 0.19, "wavenumbers_cm-1": "384i 187 195 211 406 464 508 514 758 762 921 1028 1311 1332 2557 2583 2885 2890", "structure_Å": "C1 0.00 0.00 1.21; H2 0.07 0.54 2.18; H3 0.22 -1.07 1.50; C4 -2.04 -0.71 1.21; H5 -2.44 -0.34 2.18; H6 -1.54 -1.69 1.50; Mo(s) 0.92 0.83 -0.66; Mo(s) -1.56 1.19 0.07; Mo(s) 1.69 -1.58 0.04; Mo(s) -3.28 -0.62 -0.66; Mo(s) -2.39 -3.00 0.04"}}, "notes": ["No barrier was sought between the gas and its adsorbed state."], "run_times": ["a search for a fragment's poses with the learned potential PET-MAD (90 atoms): 122 s on 16 vCPUs (Intel Xeon).", "a search for a step's saddles with the learned potential PET-MAD (90 atoms): 1,090 s on 16 vCPUs (AMD EPYC).", "rev-vdW-DF2 search for a saddle and its ends in our DFT code, with the learned potential PET-MAD choosing the steps (90 atoms): 391 s on 16 vCPUs (AMD EPYC).", "rev-vdW-DF2 relaxation of a slab in our DFT code (84 atoms): 71 s on 16 vCPUs (Intel Xeon).", "rev-vdW-DF2 single point on a slab in our DFT code, with a search for lower electronic states, 3 runs (84 to 90 atoms): 55 to 1,618 s each on 16 vCPUs (AMD EPYC, Intel Xeon).", "r²SCAN+rVV10 single point on a slab in our DFT code, with a search for lower electronic states, 2 runs (84 to 90 atoms): 183 to 788 s each on 16 vCPUs (AMD EPYC, Intel Xeon).", "optB88-vdW single point on a slab in our DFT code, with a search for lower electronic states, 2 runs (84 to 90 atoms): 81 to 166 s each on 16 vCPUs (Intel Xeon).", "RPBE single point on a slab in our DFT code, with a search for lower electronic states, 2 runs (84 to 90 atoms): 66 to 168 s each on 16 vCPUs (AMD EPYC, Intel Xeon).", "searches for saddles and their ends with a learned potential, and not DFT (90 atoms): 26 s on one shared H100.", "rev-vdW-DF2 force constants of an adsorbate by finite differences in our DFT code (90 atoms): 791 s on 16 vCPUs (AMD EPYC)."]}